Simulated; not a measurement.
{"film": "Rh", "face": "Rh(211)", "precursor": "Rh(MeCp)(chd)", "co_reactants": ["N2H4"], "abbreviations": {"MeCpH": "1-methylcyclopentadiene, C6H8", "MeCp": "methylcyclopentadienyl, C6H7", "chd": "1,3-cyclohexadiene, C6H8", "C6H6": "benzene, C6H6"}, "about": "A calculated cycle of thermal atomic layer deposition (ALD), in growth on one face of the film itself, so it says nothing of nucleation on another material. Its values are calculated, and use a measurement only where they say so. The precursor and the process may never have been tried, and volatility wasn't calculated. * marks an adsorbed species, (g) a gas and (s) a solid. Formulas show which atoms are joined, and no multiple bonds.", "caveat": "In rev-vdW-DF2's tests of this slab with Cl, CO and an adatom, a finer k-mesh than the energies' moved an energy of adsorption by up to 0.02 eV (1.3%), a wider cell (where the site was the same) by 0.006 eV (0.4%), and more held layers by 0.03 eV (1.7%), where the percentages are of those energies' mean size. The clean slab has no moment in rev-vdW-DF2, but r²SCAN+rVV10 has a magnetic state that is 2 meV an atom lower, which isn't used.", "series": ["Thermal ALD on Rh(211) with N2H4, in which the metal's precursor changes", "Thermal ALD on Rh(211) from Rh(MeCp)(chd), in which the co-reactant changes", "Thermal ALD from Rh(MeCp)(chd) and N2H4, in which the film or its face changes"], "conditions": "Rh(MeCp)(chd) at 10 Pa for 2 s, then N2H4 at 100 Pa for 10 s, each followed by 5 s in vacuum.", "method": {"slab": "The slab was cut from the crystal at rev-vdW-DF2's lattice (a = 3.811 Å), and is 8.4 Å thick, with its lowest 50% of atoms held. It has (111) terraces three atoms wide, between (100) steps.", "dft": "Plane-wave PAW DFT in our DFT code. Each adsorbed fragment and each step was calculated alone on a slab about 11 to 14 Å wide. Learned potentials proposed poses and paths, and rev-vdW-DF2 gave the structures and the adsorbates' harmonic vibrations. r²SCAN+rVV10, optB88-vdW and RPBE are single points on those. optB88-vdW is close kin to rev-vdW-DF2, so their agreement shows little. RPBE has no dispersion, and can leave a molecule unbound on those structures, which acts as a false barrier to its landing, so its kinetics means little for bulky precursors.", "network": "The steps were listed by rule: the loss of each ligand, the scissions of small fragments, chosen transfers of H and of ligands, and the ways to volatile products. A step outside that list may be faster. A metal complex or silane that any of our cycles doses is taken only in the pose in which it lands, even where a step makes it on the face. Some have a form that is lower by 0.2 to about 2 eV, so such a step can be far too slow. A larger ligand breaks down only by the one or two routes that a rough search with the learned potential PET-MAD found easiest, and takes H in one order. That choice matters: for one Ru precursor, adding other cycles' carbon fragments cut the growth 7 to 600 times, and the precursor's own deposition thousands of times.", "rates": "Harmonic transition-state theory, on the adsorbates' own modes less a saddle's lowest, with those under 50 cm⁻¹ raised to that, and ideal gases with their full entropy. There's no tunnelling, and equivalent paths count once. Diffusion and a molecule's landing in its adsorbed state are assumed to have no barrier. An atom joins or leaves a solid, with no barrier, as a bare adatom. On a flat face a lone one usually lies well above the solid, so the last ligand may leave more easily at a real step or island. A metal atom can also do so with one of the face's O, as at a kink, and in a further run with one halogen. Either can give etching, which may or may not be real. Where DFT's layers of a compound film's own elements, or of Al or Zn, gather into islands, atoms also pass straight between those and the solids, which can speed etching as well as growth, though a step's values are a lone adatom's. Other atoms first have to leave theirs.", "simulation": "Our own mean-field rate equations, with 15 sites a nm² and nothing fitted to measurements, ran from the clean face for up to 100 cycles. Residues can go on building up for thousands, so even a growth that isn't marked as still changing may later fall, or stop. By-products never return, one with a metal, Si or B but no C or H leaves no faster than its vapour pressure in that functional allows (where it isn't also a reactant, and the calculated solids and 100 Pa of O2 can make it up; RPBE's is often many powers of ten above the others', and can give false etching), and the face keeps its structure. In a cycle, residues stay on top and block the face, and a solid that their chemical potentials favour is only noted. The precursor was also run by itself, on the steps that all its cycles on this face share, and once more with its metal's carbides, nitrides, oxides and phosphides free to grow and one atomic layer of the film within reach. Any carbon of its own can also become graphite, with no barrier, in a third such run, and in no other. In those three its own O, and its N except on a nitride, are crowded as its other fragments are. No other solid has a surface of its own, so the model can miss the growth of an oxide that ends a real window. The cycles ended sooner only where they repeated exactly, or were very slow to integrate. Any others are marked as still changing if their deposit varied by over 5% plus 0.005 atoms a nm² in the last 30, unless they swing. A swing's mean can depend on the time steps. Bare foreign adatoms that are under 1e-20 a site name no solid, unless the face also holds islands of them, or bare carbon chains.", "crowding": "A fragment's binding weakens as in DFT's layers of it, or of one with the same two or more atoms other than H, and steeply beyond the densest, which a small cell can make too sharp for a large ligand. Any other, and NH3, is raised by the layer's spreading pressure times its van der Waals footprint, and if it's volatile by at most its binding. Any attraction in DFT's layers is left out, unless single atoms gather into islands. A gas with a calculated vapour pressure counts as volatile above 1e-4 Pa, a sharp switch that can itself start or stop the growth. Only this cycle's own layers lend their curves, so another cycle on this face may crowd the same fragment differently. A molecule that may lie on top of the layer takes almost no room, so one that evaporates slowly can pile up past a layer. A metal complex's saddle is raised as its reactants are, and any other by the mean of its two sides. There are no hydrogen bonds between unlike species, so NH3 and H2O are hindered too much. In 5678 of our rev-vdW-DF2 calculations of a fragment or a saddle in a layer of another, made after this rule was chosen, the mean rise was 0.52 eV, and 0.80 eV by this rule, whose mean error was 0.50 eV (77% of the rises' mean size). 40% of those layers were of O, CO, Cl or F, and 75% on pure metals. A full layer can jam, since a step's products need their whole size in it, which can give a false lack of growth. Growth can be very sensitive to those sizes: making one residue 7% smaller cut one cycle's a hundredfold, and giving fragments that differ only in H their own sizes, in place of one, moved some onsets by over 200 K, in several functionals alike. The model also assumes that H crowds only H, that bare metal atoms crowd only each other, that a co-reactant's own O, N, halogen, Si, B, Al or Zn species crowd only each other (but for O beside a halide or oxide precursor), and that all the rest crowd each other. In DFT's layers those groups do crowd each other. The assumption stands in for a real layer's defects and for reactions on top of it, so the groups' amounts can add up to more than a real face holds. One further run has a single group. Where a layer was calculated in two cells, and its lone fragment binds more strongly in the wider one than in the narrower, that gain is left out, as is any smaller repulsion."}, "checks_against_measurements": ["This model missed our pass mark against published processes (70% of each outcome right, and temperatures within 50 K, better than guessing their median and 75% in order). So did an earlier version, whose cases guided its changes. It ran at its own doses, on flat faces, and is fitted to no case, but wasn't built blind to any. Growth counted, self-limited or not, at any temperature that the paper tried, unless one foreign solid stayed favoured. The figures are rev-vdW-DF2's. Its new cases are too few for a pass. Of 6 processes that grew the metal, it grew it in 3, but all of those are just old cases with one more dose. In 6 that grew an oxide or a nitride, it grew no metal, but nothing else either. For 7 precursors, its temperatures of decomposition were a mean 219 K from the published ones (42% of the absolute temperature; +162 K with its sign), or 120 K (23%; +40 K) if their carbon can become graphite, against 85 K for guessing their median. Many of the published ones are only upper bounds, and one is disputed. On the old cases, which are no test of the changes, it grew the metal in 19 of the 24 that did (RPBE in 4, and rev-vdW-DF2 in 2 if every adsorbate crowds every other), and wrongly in 3 of the 11 that didn't. It was off by 78 K (16%; +58 K) in 18 lowest reported temperatures of growth, against 47 K for guessing, and by 267 K (50%; +255 K) in 8 of decomposition, or 126 K (24%; +37 K) with graphite, against 86 K. Temperatures outside 50 to 650 °C count as those ends, and without graphite 9 of the 15 precursors didn't decompose below 650 °C. Most of the processes that grew the metal burn the ligands of Ru, Rh or Ir, and none confirms the model's growth from a chloride, or of a silicide or an aluminide.", "Against the tabulated enthalpies of 26 whole reactions of 12 precursors (halides, carbonyls and RuO₄), for each molecule of precursor, the mean absolute error was 1.57 eV (47% of the mean size) in rev-vdW-DF2, 1.59 (47%) in r²SCAN+rVV10, 1.94 (57%) in optB88-vdW and 1.76 (52%) in RPBE. Every one was too far uphill in every method, so the methods' spread doesn't show this error. VASP repeated three of them in all but RPBE, and was a further 0.05 to 0.36 eV uphill (2% to 13% of the error). In rev-vdW-DF2, 93 differences between them of over 0.3 eV (5.1 on average) were 15% off, and 95% had the right sign. So rev-vdW-DF2 missed our pass mark (0.5 eV and 15%). For 3 that burn two precursors' ligands, the mean absolute error was 5.53 eV (8.9% of the mean size) in rev-vdW-DF2, 4.46 (7.1%) in r²SCAN+rVV10, 5.67 (9.1%) in optB88-vdW and 4.88 (7.8%) in RPBE. So rev-vdW-DF2 missed our pass mark (the same).", "Against 15 barriers of small molecules on Ru, Rh, Ir and NiAl, derived from measurements (three are those of functionals that match molecular beams, one of them RPBE), the mean absolute error was 0.41 eV (46% of the mean size) in rev-vdW-DF2, 0.50 (55%) in r²SCAN+rVV10, 0.35 (39%) in optB88-vdW and 0.16 (18%) in RPBE. On average rev-vdW-DF2 put the 7 from the gas 0.56 eV (77%) too low, the 5 splittings on the surface 0.29 eV (31%) too low and the 3 recombinations 0.28 eV (22%) too high. In rev-vdW-DF2, 29 differences between them of over 0.2 eV (0.87 on average) were 58% off, and 86% had the right sign. So rev-vdW-DF2 missed our pass mark (0.2 eV and 25%, with differences under 50% off and 85% right in sign). RPBE met it. Trends between faces are barely tested. No measured case had a halogen, a precursor or a large ligand, or was on Mo or a silicide.", "Against 9 binding energies of H, O and small molecules on Ru, Rh and Ir, derived from measurements, the mean absolute error was 0.33 eV (29% of the mean size) in rev-vdW-DF2, 0.49 (43%) in r²SCAN+rVV10, 0.33 (29%) in optB88-vdW and 0.29 (25%) in RPBE. In rev-vdW-DF2, all of them were too strong. RPBE's error is mostly that of NH₃ and two alkanes, which it binds too weakly or not at all. In rev-vdW-DF2, 7 differences between them of over 0.2 eV (0.61 on average) were 25% off, and 100% had the right sign. So rev-vdW-DF2 missed our pass mark (0.2 eV and 25%, with differences under 50% off and 85% right in sign). Trends between faces are barely tested. No measured case had a halogen, a precursor or a large ligand, or was on Mo or a compound."], "this_network": {"fragments": 66, "steps": {"with a saddle": 89, "with no saddle on their lowest proposed path": 1}, "layers": 13}, "how_steps_are_given": "Each functional's list is the reaction energy and the barrier (electronic, in eV), and log10 of the rate constant per second at 200, 300 and 400 °C. All are for the bare face, and count from reactants that lie apart, so crowding changes them. A rate is the constant times each reactant's coverage, and a landing's is for one site at its dose's pressure. The bonds and the prefactor are rev-vdW-DF2's, and the prefactor goes with the electronic barrier at 300 °C. The lists of fastest steps rank only scissions, chosen transfers and desorption, and not additions or most other reverse steps, which may be faster.", "cycle": {"simulation": "rev-vdW-DF2's at 375 °C", "outcome": "self-limited growth", "its last cycle's balance for each Rh atom, to two figures, without traces but with side reactions, which an endless supply of gas can make huge": "Rh(MeCp)(chd)(g) + 990000 N2H4(g) → Rh(s) + 0.91 cyclo[C(CH2)CHCHCHCH](g) + 0.93 C6H6(g) + 0.76 HCN(g) + 2e+06 H2(g) + 980000 N2(g) + 28000 NH3(g)", "doubt": "For its gases to leave at 375 °C, the model's crowding has to weaken their binding: cyclo[C(CH2)CHCHCHCH]'s by at least 1.2 eV. On a real face they may stay, or react in another way.", "route": "One closed route along that cycle's net flows, for one unit of Rh. Others run beside it, so its net reaction needn't be the balance. On balance this route takes up no N2H4.", "net": {"reaction": "Rh(MeCp)(chd)(g) → Rh(s) + cyclo[C(CH2)CHCHCHCH](g) + C6H6(g) + 3/2 H2(g)", "electronic energy, and free energy at 200, 300 and 400 °C with each gas at 1 bar, in eV": {"rev-vdW-DF2": [1.12, -0.93, -1.29, -1.64], "r²SCAN+rVV10": [1.43, -0.63, -0.98, -1.34], "optB88-vdW": [0.95, -1.11, -1.46, -1.81], "RPBE": [0.84, -1.21, -1.56, -1.92]}, "agreement": "The functionals agree on the sign at 300 °C, where they differ by up to 0.58 eV, or 44% of its mean size.", "by_other_methods": {"about": "Enthalpy at 298 K, partly from measurement. The gases and the solid's free atoms are in each method, in Gaussians, with rev-vdW-DF2's vibrations. The atoms condense by their elements' measured enthalpies of sublimation (CRC Handbook, 2000), and a compound forms from its elements in rev-vdW-DF2. It has no spin–orbit coupling, whose lowering of a heavy atom would put deposition further downhill. No rate or simulation uses it. Against the tabulated enthalpies of 12 reductions of gaseous halides and oxides by H₂, the mean absolute error was 0.46 eV (20% of the mean size) in ωB97M-V, 0.55 (23%) in ωB97M(2) and 0.35 (15%) in CCSD(T). So ωB97M-V missed our pass mark (0.5 eV and 15%). On the 26 reactions by which the slabs' methods were checked, the mean absolute error was 0.72 eV (21% of the mean size) in ωB97M-V, 0.85 (25%) in ωB97M(2) and 0.32 (9.4%) in CCSD(T). On the 3 that burn ligands, the mean absolute error was 1.68 eV (2.7% of the mean size) in ωB97M-V, 1.68 (2.7%) in ωB97M(2) and 0.32 (2.1%) in CCSD(T) (on the 1 that gave a value). No scored case had Rh or Ir.", "enthalpy_at_25_°C_eV": {"CCSD(T)": 1.07, "ωB97M-V": 0.63, "ωB97M(2)": 1.39}}}, "doses": [{"dose": "Rh(MeCp)(chd)", "sum": "Rh(MeCp)(chd)(g) → Rh(s) + cyclo[C(CH2)CHCHCHCH](g) + C6H6(g) + 3/2 H2(g)", "steps": [{"step": "Rh(MeCp)(chd)(g) → Rh(MeCp)(chd)*", "rev-vdW-DF2": [-3.31, 0.0, 3.7, 3.7, 3.6], "r²SCAN+rVV10": [-3.96, 0.0, 3.7, 3.7, 3.6], "optB88-vdW": [-3.23, 0.0, 3.7, 3.7, 3.6], "RPBE": [0.03, 0.03, -2.2, -2.2, -2.2]}, {"step": "Rh(MeCp)(chd)* → Rh(chd)* + (MeCp)*", "note": "Its top is the highest of several saddles.", "rev-vdW-DF2": [-1.84, 0.05, 12.4, 12.4, 12.5], "r²SCAN+rVV10": [-1.82, 0.05, 12.3, 12.4, 12.5], "optB88-vdW": [-1.88, 0.04, 12.4, 12.5, 12.5], "RPBE": [-2.44, 0.02, 12.6, 12.6, 12.7], "bonds_at_the_saddle": "Rh–C 2.21 Å", "log10_prefactor": 12.8}, {"step": "Rh(chd)* → Rh(cyclo[CH2CHCHCHCHCH])* + H*", "rev-vdW-DF2": [-0.44, 0.32, 10.6, 11.0, 11.3], "r²SCAN+rVV10": [-0.55, 0.3, 10.8, 11.2, 11.5], "optB88-vdW": [-0.35, 0.41, 9.7, 10.3, 10.7], "RPBE": [-0.31, 0.42, 9.5, 10.1, 10.6], "bonds_at_the_saddle": "C–H 1.46 Å", "log10_prefactor": 13.8}, {"step": "Rh(cyclo[CH2CHCHCHCHCH])* → Rh* + cyclo[CH2CHCHCHCHCH]*", "rev-vdW-DF2": [0.07, 0.62, 6.4, 7.5, 8.3], "r²SCAN+rVV10": [0.1, 0.65, 6.0, 7.2, 8.0], "optB88-vdW": [0.05, 0.59, 6.7, 7.8, 8.5], "RPBE": [0.08, 0.61, 6.4, 7.5, 8.3], "bonds_at_the_saddle": "Rh–C 3.25 Å", "log10_prefactor": 12.9}, {"step": "cyclo[CH2CHCHCHCHCH]* → C6H6* + H*", "rev-vdW-DF2": [-0.6, 0.38, 10.1, 10.6, 11.0], "r²SCAN+rVV10": [-0.7, 0.34, 10.5, 10.9, 11.3], "optB88-vdW": [-0.55, 0.46, 9.2, 9.8, 10.3], "RPBE": [-0.49, 0.5, 8.7, 9.5, 10.1], "bonds_at_the_saddle": "C–H 1.44 Å", "log10_prefactor": 13.9}, {"step": "(MeCp)* → cyclo[C(CH2)CHCHCHCH]* + H*", "rev-vdW-DF2": [-0.31, 0.41, 9.5, 10.0, 10.4], "r²SCAN+rVV10": [-0.43, 0.33, 10.4, 10.7, 11.0], "optB88-vdW": [-0.26, 0.5, 8.5, 9.2, 9.7], "RPBE": [0.0, 0.62, 7.2, 8.1, 8.8], "bonds_at_the_saddle": "C–H 1.46 Å", "log10_prefactor": 13.6}, {"step": "cyclo[C(CH2)CHCHCHCH]* → cyclo[C(CH2)CHCHCHCH](g)", "rev-vdW-DF2": [3.72, 3.72, -20.9, -14.1, -9.3], "r²SCAN+rVV10": [4.19, 4.19, -25.9, -18.2, -12.8], "optB88-vdW": [3.58, 3.58, -19.4, -12.8, -8.3], "RPBE": [2.05, 2.05, -3.1, 0.6, 3.2], "log10_prefactor": 18.6}, {"step": "C6H6* → C6H6(g)", "rev-vdW-DF2": [2.54, 2.54, -9.5, -4.9, -1.7], "r²SCAN+rVV10": [2.94, 2.94, -13.8, -8.4, -4.6], "optB88-vdW": [2.4, 2.4, -8.0, -3.7, -0.6], "RPBE": [0.98, 0.98, 7.2, 8.9, 10.1], "log10_prefactor": 17.5}, {"step": "2 H* → H2*, with no saddle by assumption", "times": "3/2", "note": "Many starts of H2* fell apart as they relaxed on the learned potential PET-MAD, so the simulation lets it split and rejoin with no saddle, beside any path that has one. DFT didn't test that.", "reaction_energy_eV": {"rev-vdW-DF2": 0.54, "r²SCAN+rVV10": 0.6, "optB88-vdW": 0.52, "RPBE": 0.48}}, {"step": "H2* → H2(g)", "times": "3/2", "rev-vdW-DF2": [0.59, 0.59, 8.3, 9.3, 10.0], "r²SCAN+rVV10": [0.75, 0.75, 6.5, 7.8, 8.7], "optB88-vdW": [0.52, 0.52, 9.0, 9.8, 10.4], "RPBE": [0.38, 0.38, 10.5, 11.1, 11.5], "log10_prefactor": 14.4}, {"step": "Rh* → Rh(s)", "reaction_energy_eV": {"rev-vdW-DF2": -0.4, "r²SCAN+rVV10": -0.39, "optB88-vdW": -0.38, "RPBE": -0.34}}]}]}, "competing_reactions": {"fastest_steps_of_each_reactant_and_ligand": {"Rh(MeCp)(chd)*": [{"step": "Rh(MeCp)(chd)* → Rh(chd)* + (MeCp)*", "values": "as above"}, {"step": "Rh(MeCp)(chd)* → Rh(cyclo[CH2CHCHCHCHCH])(MeCp)* + H*", "note": "Its top is the highest of several saddles.", "rev-vdW-DF2": [-1.94, 0.25, 10.4, 10.9, 11.2], "r²SCAN+rVV10": [-2.05, 0.36, 9.2, 9.9, 10.4], "optB88-vdW": [-1.89, 0.22, 10.7, 11.2, 11.5], "RPBE": [-2.2, 0.0, 13.0, 13.1, 13.1], "bonds_at_the_saddle": "C–H 1.11 Å", "log10_prefactor": 13.1}, {"step": "Rh(MeCp)(chd)* → Rh(MeCp)* + chd*", "note": "Its top is the highest of several saddles.", "rev-vdW-DF2": [-1.98, 0.25, 10.3, 10.8, 11.2], "r²SCAN+rVV10": [-2.0, 0.36, 9.2, 9.9, 10.4], "optB88-vdW": [-2.03, 0.22, 10.7, 11.1, 11.4], "RPBE": [-2.69, 0.0, 13.0, 13.1, 13.1], "bonds_at_the_saddle": "Rh–C 2.13 Å", "log10_prefactor": 13.1}, {"step": "Rh(MeCp)(chd)* → Rh(MeCp)(chd)(g)", "rev-vdW-DF2": [3.31, 3.31, -16.6, -10.4, -6.1], "r²SCAN+rVV10": [3.96, 3.96, -23.6, -16.1, -10.9], "optB88-vdW": [3.23, 3.23, -15.8, -9.7, -5.5], "RPBE": [-0.03, 0.0, 13.0, 13.1, 13.1], "log10_prefactor": 18.7}], "N2H4*": [{"step": "N2H4* → 2 NH2*", "rev-vdW-DF2": [-2.1, 0.36, 10.5, 11.0, 11.4], "r²SCAN+rVV10": [-2.23, 0.46, 9.5, 10.2, 10.7], "optB88-vdW": [-2.12, 0.32, 10.9, 11.4, 11.7], "RPBE": [-2.12, 0.26, 11.5, 11.9, 12.1], "bonds_at_the_saddle": "N–N 1.89 Å", "log10_prefactor": 14.2}, {"step": "N2H4* → NH2NH* + H*", "rev-vdW-DF2": [-0.37, 0.73, 7.5, 8.5, 9.2], "r²SCAN+rVV10": [-0.46, 0.77, 7.1, 8.1, 8.9], "optB88-vdW": [-0.33, 0.77, 7.0, 8.1, 8.8], "RPBE": [-0.22, 0.85, 6.2, 7.4, 8.3], "bonds_at_the_saddle": "N–H 1.61 Å", "log10_prefactor": 14.9}, {"step": "N2H4* → N2H4(g)", "rev-vdW-DF2": [1.78, 1.78, -1.3, 1.8, 4.0], "r²SCAN+rVV10": [1.97, 1.97, -3.3, 0.2, 2.6], "optB88-vdW": [1.76, 1.76, -1.0, 2.1, 4.2], "RPBE": [0.93, 0.93, 7.8, 9.3, 10.4], "log10_prefactor": 17.5}], "(MeCp)*": [{"step": "(MeCp)* → cyclo[C(CH2)CHCHCHCH]* + H*", "values": "as above"}], "chd*": [{"step": "chd* → cyclo[CH2CHCHCHCHCH]* + H*", "rev-vdW-DF2": [-0.32, 0.42, 9.5, 10.1, 10.5], "r²SCAN+rVV10": [-0.4, 0.4, 9.8, 10.3, 10.6], "optB88-vdW": [-0.24, 0.52, 8.5, 9.2, 9.7], "RPBE": [-0.09, 0.6, 7.6, 8.5, 9.1], "bonds_at_the_saddle": "C–H 1.46 Å", "log10_prefactor": 13.8}, {"step": "chd* → chd(g)", "rev-vdW-DF2": [2.94, 2.94, -13.0, -7.6, -3.9], "r²SCAN+rVV10": [3.33, 3.33, -17.1, -11.1, -6.8], "optB88-vdW": [2.88, 2.88, -12.4, -7.2, -3.5], "RPBE": [1.52, 1.52, 2.1, 4.8, 6.7], "log10_prefactor": 18.2}]}, "the_precursor_alone": {"about": "One dose and purge of the precursor on the clean face at 400 °C, in rev-vdW-DF2's simulation.", "gases_given_off_less_taken_up_per_nm2": {"H2(g)": 24, "Rh(MeCp)(chd)(g)": -14, "C6H6(g)": 12, "cyclo[C(CH2)CHCHCHCH](g)": 12, "chd(g)": 0.57}, "left_on_each_nm2": {"CCHCHCHC*": 3.0, "C*": 1.0, "C2*": 0.44, "CHCHC*": 0.056}, "doubt": "For its gases to leave at 400 °C, the model's crowding has to weaken their binding: cyclo[C(CH2)CHCHCHCH]'s by at least 1.1 eV. On a real face they may stay, or react in another way.", "one_of_its_routes": "Rh(MeCp)(chd)(g) → Rh(s) + cyclo[C(CH2)CHCHCHCH](g) + C6H6(g) + 3/2 H2(g)", "steps": [{"step": "Rh(MeCp)(chd)(g) → Rh(MeCp)(chd)*", "values": "as above"}, {"step": "Rh(MeCp)(chd)* → Rh(chd)* + (MeCp)*", "values": "as above"}, {"step": "Rh(chd)* → Rh(cyclo[CH2CHCHCHCHCH])* + H*", "values": "as above"}, {"step": "Rh(cyclo[CH2CHCHCHCHCH])* → Rh* + cyclo[CH2CHCHCHCHCH]*", "values": "as above"}, {"step": "cyclo[CH2CHCHCHCHCH]* → C6H6* + H*", "values": "as above"}, {"step": "(MeCp)* → cyclo[C(CH2)CHCHCHCH]* + H*", "values": "as above"}, {"step": "cyclo[C(CH2)CHCHCHCH]* → cyclo[C(CH2)CHCHCHCH](g)", "values": "as above"}, {"step": "C6H6* → C6H6(g)", "values": "as above"}, {"step": "2 H* → H2*, with no saddle by assumption", "times": "3/2", "values": "as above"}, {"step": "H2* → H2(g)", "times": "3/2", "values": "as above"}, {"step": "Rh* → Rh(s)", "values": "as above"}]}, "by_thermodynamics": {"about": "Each reactant's most favourable overall reaction by itself or with the film, whatever its rate, among the calculated solids and this network's gases, by rev-vdW-DF2's free energy at 300 °C.", "Rh(MeCp)(chd)": {"reaction": "Rh(MeCp)(chd)(g) → Rh(s) + 33/4 C(s) + 15/4 CH4(g)", "electronic energy, and free energy at 200, 300 and 400 °C with each gas at 1 bar, in eV": {"rev-vdW-DF2": [-4.95, -6.7, -7.03, -7.34], "r²SCAN+rVV10": [-5.11, -6.86, -7.19, -7.49], "optB88-vdW": [-5.15, -6.9, -7.22, -7.53], "RPBE": [-4.02, -5.77, -6.1, -6.41]}, "agreement": "The functionals agree on the sign at 300 °C, where they differ by up to 1.12 eV, or 16% of its mean size."}, "N2H4": {"reaction": "N2H4(g) → 2 H2(g) + N2(g)", "electronic energy, and free energy at 200, 300 and 400 °C with each gas at 1 bar, in eV": {"rev-vdW-DF2": [-0.21, -1.88, -2.13, -2.38], "r²SCAN+rVV10": [-0.06, -1.73, -1.98, -2.23], "optB88-vdW": [-0.34, -2.0, -2.25, -2.51], "RPBE": [-0.4, -2.07, -2.32, -2.57]}, "agreement": "The functionals agree on the sign at 300 °C, where they differ by up to 0.34 eV, or 16% of its mean size."}}, "decomposition_in_the_gas": {"method": "Single points in Gaussian bases in our DFT code, on PBE0-D3(BJ) structures, for the single steps that a search with the learned potential OrbMol-v2 found likeliest. Saddles have transition-state theory's rates, and bonds that break without one a ceiling, from rejoining at every collision. The rates are for 10 Pa of the vapour in 100 Pa of N2, and are forward ones alone, so less is lost where the products rejoin. Surfaces, chains and routes of several steps aren't counted, and can be far faster. Against 5 measured rates of silanes' and aluminium alkyls' eliminations at high pressure, the rates were off by a mean factor of 18.1 in ωB97M-V, 19.8 in PBE0-D3(BJ) and 86.0 in r²SCAN-D4. As free-energy barriers, in ωB97M-V, 8 differences between them of over 0.2 eV (0.68 on average) were 29% off, and 100% had the right sign. So ωB97M-V missed our pass mark (tenfold, with differences under 50% off and 85% right in sign). No transition metal's rate was checked, nor the slowing at low pressure. These rates aren't in the simulation.", "Rh(MeCp)(chd)": {"fastest_at_400_°C": "Rh(MeCp)(chd) → Rh(MeCp) + chd", "doubts": ["A cyclic diene can pass its hydrogens to the metal and on to another ligand, or lose them as H2, in several steps, which the total lacks.", "Some of these results are doubtful; see the notes after them."], "log10 of a ceiling on the calculated channels' forward rate per second at 200, 300 and 400 °C": {"ωB97M-V": [-13.5, -7.5, -3.3], "PBE0-D3(BJ)": [-15.7, -9.3, -4.8], "r²SCAN-D4": [-18.0, -11.2, -6.4], "ωB97M(2)": [-20.7, -13.4, -8.3], "CCSD(T)": [-19.2, -12.2, -7.3]}, "notes_on_the_results": {"doubts": ["The fastest channel, Rh(MeCp)(chd) → Rh(MeCp) + chd, needs a change of spin, so its real rate may be lower by many powers of ten.", "ωB97M-V's energy of Rh(MeCp)(chd) → Rh(MeCp) + chd is 52 kJ/mol below CCSD(T)'s 373 (both electronic), so the main value is unsure."]}}, "N2H4": {"fastest_at_400_°C": "N2H4 → 2 NH2", "doubts": ["The total lacks N2H4 → NHNH + H2, which has no rate but may be faster."], "log10 of a ceiling on the calculated channels' forward rate per second at 200, 300 and 400 °C": {"ωB97M-V": [-16.7, -11.6, -8.0], "PBE0-D3(BJ)": [-16.1, -11.1, -7.6], "r²SCAN-D4": [-13.5, -9.0, -5.9], "ωB97M(2)": [-16.8, -11.7, -8.1], "CCSD(T)": [-15.6, -10.7, -7.3]}}}}, "simulated_growth": {"about": "Simulated every 25 °C. Growth is the metal's atoms a nm² in the last cycle, and counts from 0.15. It's unlimited, as in chemical vapour deposition, if it's over 30 or if a dose of the precursor by itself still deposits over a quarter as much after 200 to 1,900 s of it, on the shared steps, which lack any traps or routes that this cycle's add. That deposit may then still be changing, by tenfold or more. What one reactant deposits otherwise is named at about that share, and etching is a net loss of the metal. Such rates assume an endless supply of gas. Self-limited growth needn't be saturated, since the cycle may clear the residues that stop a reactant by itself. A window is where growth is self-limited, the metal's share of the deposit is within 9 at.% of the film's, the precursor doesn't go on depositing with its residues, and no foreign solid is named. One is named only if it's favoured at the end of every dose (in unlimited growth, of the precursor's), among the elements and the incomplete set of compounds, nearly all binary, that were calculated. The face also has to hold over one atom a nm² of each of its foreign elements, even if only in whole ligands, so a solid may be favoured within a window too. Of several, the one that gains most for each of its atoms is named, though another may be more stable. Wherever growth passed those tests as self-limited, up to five cycles were also run with the precursor's dose 100 times as long, and likewise with that of any co-reactant with Al or Zn. The precursor's part of a deposit is its metal, and that co-reactant's is all the rest. Unless that part was then under 4.5 atoms a nm², or under 7.5 times the usual growth, whole runs followed with the dose 10 and 100 times as long, and one that swings gives its mean. A rise from one length to the next is steep if each usual dose's length adds over 0.15 atoms a nm², and over a quarter of the usual growth. Growth doesn't count as self-limited where that part passes 45 atoms a nm² (80 for the precursor on a metal, with a co-reactant of Si or B, or with one of Al or Zn where the precursor alone deposits under 0.15) with or after a steep rise, even if it then levels off. Where the hundredfold dose gave under 45, but over 13.5 and over 22.5 times the usual growth, a dose 1,000 times as long was run too, which counts only if its own rise is steep. All those runs start from the clean face, which a longer dose can poison sooner, so a rise can be missed. The amounts are given up to 400 °C, and not for the further runs. All four functionals put every checked deposition from a halide, a carbonyl or RuO4 too far uphill, by about half of its enthalpy's mean size, so a lack of growth, or etching, may be false even where they agree.", "doubt": "At 475 °C in optB88-vdW the deposit rises in step with the precursor's dose, though the precursor alone deposits almost nothing. That run has only the shared steps, and may crowd the precursor's own O, N or Si differently, so either result may be false. In the model all sites are alike, and each fragment and top has the best place that was found, so on this face every site can act as the step's edge, and the terraces have no paths of their own. As the precursor lands, a ligand already lets go of much of its hold on the metal, so its binding includes that, and its first barriers aren't those of the whole molecule. Whether a search finds such a form is partly chance, and can make similar precursors' binding differ by over 2 eV. The precursor's carbon has no sink in the model's main runs, so any that stays shuts the face, and limits the growth by assumption. A lack of deposition by the precursor alone, or a window's upper end, is therefore no sign that it's stable. In the other limit, if its carbon can also become graphite with no barrier, which may be too easy, the precursor alone first goes on depositing at 100 °C in rev-vdW-DF2. Only bare C atoms and chains become graphite, so any other fragments can jam the face, and delay that by over 100 K. Growth counts as self-limited at 300 to 600 °C in rev-vdW-DF2; 125, 275 and 500 to 550 °C in optB88-vdW, though it's unlimited at a lower temperature. Only thresholds tell the two apart, so it may still rise in step with the dose. Whether rev-vdW-DF2 has a window rests on which adsorbates are assumed to crowd each other.", "rev-vdW-DF2": {"outcomes": {"50 to 125 °C": "self-limited growth, with solid C favoured", "150 °C": "no growth of Rh, with solid C favoured", "175 to 225 °C": "no growth of Rh", "250 to 275 °C": "unlimited growth, with solid C favoured", "300 to 325 °C": "self-limited growth, with solid C favoured", "350 to 600 °C": "self-limited growth", "625 to 650 °C": "unlimited growth, with solid C favoured"}, "°C": [100, 150, 200, 250, 300, 350, 400], "Rh in a cycle": [0.64, 0.055, 0.053, 0.17, 7.6, 19, 17], "Rh from the precursor alone, with no sink for its carbon": [0, 0.096, 0.22, 0.2, 0.082, 0, 0], "Rh from the precursor alone, if its residues can form solids, and its carbon graphite, with no barrier": [0.34, 0.021, 0.27, 16, 22, 29, 33], "atoms a nm² in a cycle with longer doses of Rh(MeCp)(chd)": {"50 °C, where a longer dose's amounts are still changing": {"times as long": [1, 10, 100], "Rh": [0.25, 0.57, 1.2]}, "75 °C, where a longer dose's amounts are still changing": {"times as long": [1, 10, 100], "Rh": [0.64, 2.8, 5.3]}, "100 °C, where a longer dose's amounts are still changing": {"times as long": [1, 10, 100], "Rh": [0.64, 4.6, 0.087]}, "125 °C, where a longer dose's amounts are still changing": {"times as long": [1, 10, 100], "Rh": [0.47, 0.097, 0.074]}}, "still_changing_in_the_last_cycle": "50 and 125 to 200 °C", "earlier_cycles_that_did_grow_where_the_last_doesn't,_if_ten_or_more": {"150 °C": 50, "175 °C": 22, "200 °C": 18, "225 °C": 38}, "C left in broken ligands by its first dose": [14, 14, 16, 16, 16, 17, 17]}, "r²SCAN+rVV10": {"outcomes": {"50 to 150 °C": "no growth of Rh, with solid C favoured", "175 to 300 °C": "no growth of Rh", "325 to 350 °C": "self-limited growth, with solid C favoured", "375 to 650 °C": "self-limited growth"}, "°C": [100, 150, 200, 250, 300, 350, 400], "Rh in a cycle": [0.022, 0.017, 0, 0.016, 0.056, 5.3, 4.3], "Rh from the precursor alone, with no sink for its carbon": [0, 0, 0, 0, 0, 0.028, 0.029], "Rh from the precursor alone, if its residues can form solids, and its carbon graphite, with no barrier": [0, 0.026, 0.016, 0.074, 5.8, 14, 23], "atoms a nm² in a cycle with longer doses of Rh(MeCp)(chd)": {"375 °C": {"times as long": [1, 10, 100], "Rh": [3.0, 9.1, 26]}}, "still_changing_in_the_last_cycle": "125 °C", "earlier_cycles_that_did_grow_where_the_last_doesn't,_if_ten_or_more": {"150 °C": 14}, "C left in broken ligands by its first dose": [20, 20, 20, 20, 19, 16, 16], "at_300_°C_where_the_cycles_give_no_growth": {"left_on_each_nm2": {"CCHCHCHC*": 3.5, "N*": 1.6, "CHCHC*": 0.26}, "most_limiting_step": "Rh(MeCp)(chd)* → Rh(cyclo[CH2CHCHCHCHCH])(MeCp)* + H*, in the dose and purge of Rh(MeCp)(chd). Its barrier on the bare face is 0.36 eV. Made ten times faster both ways, it raises the growth a few cycles later from 0.056 to 0.14, the most of 32 tried that pile up no residue. Over the last 20 of 200 more cycles the mean growth is 0.1 with that haste, and 0.052 without."}}, "optB88-vdW": {"outcomes": {"50 to 100 °C": "unlimited growth, with solid C favoured", "125 °C": "self-limited growth, with solid C favoured", "150 to 250 °C": "unlimited growth, with solid C favoured", "275 °C": "self-limited growth, with solid C favoured", "300 to 425 °C": "unlimited growth, with solid C favoured", "450 to 475 °C": "growth; the deposit rises steeply with a longer dose of Rh(MeCp)(chd), to several layers", "500 to 550 °C": "self-limited growth", "575 to 650 °C": "unlimited growth, with solid C favoured"}, "°C": [100, 150, 200, 250, 300, 350, 400], "Rh in a cycle": [560, 0.58, 0.42, 0.8, 33, 45, 38], "Rh from the precursor alone, with no sink for its carbon": [370, 2.0, 1.9, 1.1, 0.099, 0, 0], "Rh from the precursor alone, if its residues can form solids, and its carbon graphite, with no barrier": [370, 0.21, 2.2, 9.6, 46, 61, 74], "atoms a nm² in a cycle with longer doses of Rh(MeCp)(chd)": {"125 °C, where a longer dose's amounts are still changing": {"times as long": [1, 10, 100], "Rh": [26, 2.5, 2.7]}, "275 °C": {"times as long": [1, 10, 100], "Rh": [11, 5.8, 31]}}, "still_changing_in_the_last_cycle": "125 to 225 °C", "C left in broken ligands by its first dose": [14, 14, 16, 16, 17, 18, 18]}, "RPBE": {"outcomes": {"50 to 200 °C": "no growth of Rh, with solid C favoured", "225 to 600 °C": "no growth of Rh", "625 to 650 °C": "unlimited growth"}, "°C": [100, 150, 200, 250, 300, 350, 400], "Rh in a cycle": [0.033, 0.034, 0.037, 0.04, 0.058, 0.11, 0.11], "Rh from the precursor alone, with no sink for its carbon": [0.033, 0.034, 0.037, 0.04, 0.047, 0.052, 0.059], "Rh from the precursor alone, if its residues can form solids, and its carbon graphite, with no barrier": [0.033, 0.034, 0.037, 0.04, 0.047, 0.052, 0.059], "C left in broken ligands by its first dose": [0.84, 0.68, 0.64, 0.62, 0.63, 0.64, 0.67], "at_400_°C_where_the_cycles_give_no_growth": {"left_on_each_nm2": {"N*": 0.23, "Rh*": 0.079}, "most_limiting_step": "Rh(MeCp)(chd)(g) → Rh(MeCp)(chd)*, in the dose and purge of Rh(MeCp)(chd). Its barrier on the bare face is 0.03 eV. Made ten times faster both ways, it raises the growth a few cycles later from 0.11 to 0.23, the most of 47 tried that pile up no residue. Over the last 20 of 200 more cycles the mean growth is 0.23 with that haste, and 0.11 without."}}, "rev-vdW-DF2, if every adsorbate crowds every other": {"50 to 75 °C": "no growth of Rh, with solid C favoured", "100 °C": "unlimited growth, with solid C favoured", "125 to 150 °C": "self-limited growth, with solid C favoured", "175 to 275 °C": "unlimited growth, with solid C favoured", "300 to 375 °C": "self-limited growth, with solid C favoured", "400 to 450 °C": "unlimited growth, with solid C favoured", "475 °C": "growth; the deposit rises steeply with a longer dose of Rh(MeCp)(chd), to several layers", "500 to 650 °C": "self-limited growth"}}, "one_simulated_cycle": {"about": "Cycle 3 of rev-vdW-DF2's simulation at 375 °C, on each nm². Only the largest amounts are given.", "doses": [{"dose": "Rh(MeCp)(chd)", "gases_given_off_less_taken_up": {"H2(g)": 30, "Rh(MeCp)(chd)(g)": -18, "C6H6(g)": 17, "cyclo[C(CH2)CHCHCHCH](g)": 17, "chd(g)": 0.68, "HCN(g)": 0.33, "N2(g)": 0.19}, "left_after_its_purge": {"CCHCHCHC*": 3.0, "C*": 1.1, "C2*": 0.43, "N*": 0.18, "CHCHC*": 0.051}}, {"dose": "N2H4", "gases_given_off_less_taken_up": {"H2(g)": 36000000, "N2H4(g)": -18000000, "N2(g)": 18000000, "NH3(g)": 510000, "HCN(g)": 14, "CH4(g)": 0.68, "NHNH(g)": 0.49}, "left_after_its_purge": {"C*": 2.4, "N*": 0.56, "CN*": 0.32}}]}, "simulated_window_up_to_400_°C": {"rev-vdW-DF2": "350 to 400 °C", "r²SCAN+rVV10": "375 to 400 °C", "optB88-vdW": "none", "RPBE": "none", "agreement": "The functionals disagree on whether there is one.", "rev-vdW-DF2, if every adsorbate crowds every other": "none", "what the precursor's own deposition leaves of each window if its carbon can also become graphite with no barrier": {"rev-vdW-DF2": "none", "r²SCAN+rVV10": "none"}, "caveat": "Within rev-vdW-DF2's window, a long dose of the precursor by itself favours solid C. It might go on decomposing on that solid, which the model can't show, so a real window may end far lower.", "solids_within_a_cycle": "At 375 °C rev-vdW-DF2 favours solid C after Rh(MeCp)(chd), by 0.83 eV an atom. The model keeps such atoms on top, for another dose to remove, so a real film may be less pure, or that solid.", "self-limited growth, without the window's other conditions": {"rev-vdW-DF2": "50 to 125 and 300 to 400 °C", "r²SCAN+rVV10": "325 to 400 °C", "optB88-vdW": "125 and 275 °C", "RPBE": "none"}}}